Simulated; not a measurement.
{"formula": "Cr6AlSn", "space_group": "R-3", "property": "Bader charges", "method": {"name": "r²SCAN, with Bader's analysis of the density", "program": "our DFT code", "known_error": "In our tests on over 100 crystals, our DFT code's and VASP's mean charges of an element differed by 0.01 e in the median, and by about 0.3 e at most, in perchlorates, where our DFT code's match a calculation with all the electrons."}, "notes": ["A Bader charge is not an oxidation state: in a salt it's usually smaller, and in an alloy it also counts how the atoms share the space.", "Our own script averages the atoms' charges, and gives any maximum of the density on a bond between two like atoms of a non-metal or metalloid to those atoms.", "Electrons between the atoms, as in an electride, count as an atom's unless the density has a maximum there.", "The values leave out spin–orbit coupling.", "The remaining notes are on the crystal's structure and ground state.", "r²SCAN puts the magnetic metals Cr, Fe and Co too low in energy beside many of their compounds, so one that has been made can seem unstable, most of all where that element is among its competing phases. r²SCAN puts grey tin, the reference for Sn, about 0.1 eV per atom too far below white tin, the metal (against the real difference in Mehl et al., arXiv:2010.07168). So a metal's formation energy can be about 0.1 eV too high for each Sn atom, as our fit to measured intermetallics also finds, with a wide scatter. That changes its energy above the hull only where elemental Sn is a competing phase.", "r²SCAN can give a metal moments that are too large, or that the real one lacks, and can choose the wrong order.", "r²SCAN's large moments on Cr made several metals' volumes over 5% too large in our tests."], "values": {"mean_charges_e": {"Cr": 0.14, "Al": 0.09, "Sn": -0.94}, "mean_basin_volumes_Å3": {"Cr": 14.6, "Al": 15.0, "Sn": 22.9}}, "structure": {"cell": {"a": 7.132, "c": 8.53}, "sites": [["Cr", "18f", 0.0077, 0.2725, 0.7503], ["Al", "3a", 0, 0, 0], ["Sn", "3b", 0, 0, 0.5]], "relaxed_in": "r²SCAN", "starting_structure": "a guess, made by putting other elements into a structure that a learned potential had relaxed, and scaling its cell"}, "ground_state": {"method": "r²SCAN", "program": "our DFT code", "energy_above_hull_meV_per_atom": 163, "magnetic_order": "antiferromagnetic"}, "notes_on_the_results": {"notes": ["The remaining notes are on the crystal's structure and ground state.", "The crystal's relaxation began in space group Pm-3 with 8 atoms in the primitive cell, and didn't keep that symmetry."]}, "run_times": {"this_property": ["Our DFT code, r²SCAN single point with Bader charges (8 atoms, 686 k-points, spin-polarised): 74 s on 16 vCPUs (Intel Xeon)."]}}